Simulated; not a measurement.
{"formula": "In2CrF5", "space_group": "P-1", "property": "relaxed structure and formation energy", "method": {"name": "r²SCAN+U+rVV10 (U = 1 eV on Cr)", "program": "dft", "known_error": "On oxides and halides with a U in our tests, it missed measured formation enthalpies by 0.03 eV per atom and volumes by 2% on average; but in 131 F-rich crystals, r²SCAN+rVV10, mostly without a U, made every volume smaller than the measured one, by 6% on average. Its competing phases and elements may have used any of our builds. Put on one zero, their energies agreed within 0.13 meV per atom in nine of ten, but about one magnetic run in fifty ended in another state."}, "notes": ["A learned potential took the relaxation's first steps, and DFT finished it. No distortion of lower symmetry was looked for, except any that an order of spins or orbitals brings, so the crystal may be unstable against one.", "The hull is built from a list of measured and predicted phases of these elements, in the same method. Most of those were relaxed by a learned potential and then loosely by DFT, which in a few left the potential's cell as it was.", "The energies of the metals with a U, and of O₂, F₂ and Cl₂, each have a shift that is fitted to measured formation enthalpies.", "In our tests on fluorides of Cr and Co, the method favoured the metal's higher valence by about 0.2 eV per metal atom, which bears on the energy above the hull.", "A label such as In1 counts that element's sites, in the structure's order.", "The formation energy is relative to fcc In, Cr's fitted energy and F₂'s fitted energy.", "Our list of phases has no other structure of this formula, so none was compared.", "In our tests on five chlorides and bromides, the gap in r²SCAN with a U was up to 1.5 eV too narrow. We have tested no fluoride, whose gap may be several eV too narrow.", "r²SCAN+U+rVV10 can choose the wrong magnetic order, or give one to a crystal that really has none."], "caution": "Some of these results are doubtful; see the notes after them.", "structure": {"cell": {"a": 5.505, "b": 7.258, "c": 7.449, "alpha": 114.78, "beta": 108.3, "gamma": 97.86}, "sites": [["In", "2i", 0.3155, 0.1075, 0.6271], ["In", "2i", 0.3366, 0.6521, 0.6723], ["Cr", "1a", 0, 0, 0], ["Cr", "1c", 0, 0.5, 0], ["F", "2i", 0.1466, 0.3866, 0.7916], ["F", "2i", 0.1415, 0.7784, 0.0319], ["F", "2i", 0.1866, 0.1883, 0.3044], ["F", "2i", 0.3079, 0.1105, 0.9674], ["F", "2i", 0.341, 0.5643, 0.2248]], "relaxed_in": "r²SCAN+U+rVV10 (U = 1 eV on Cr)", "before_relaxation": {"source": "a guess, made by putting other elements into another crystal's structure, and relaxing or resizing it with learned potentials", "space_group": "P-1", "cell": {"a": 5.648, "b": 7.295, "c": 7.556, "alpha": 114.85, "beta": 108.84, "gamma": 96.96}, "sites": [["In", "2i", 0.3183, 0.116, 0.6399], ["In", "2i", 0.3501, 0.6599, 0.6751], ["Cr", "1a", 0, 0, 0], ["Cr", "1c", 0, 0.5, 0], ["F", "2i", 0.1338, 0.3781, 0.7875], ["F", "2i", 0.1338, 0.7718, 0.0215], ["F", "2i", 0.1931, 0.1807, 0.3014], ["F", "2i", 0.3023, 0.1043, 0.9682], ["F", "2i", 0.3411, 0.5631, 0.2158]]}}, "values": {"formation_energy_eV_per_atom": -2.447, "energy_above_hull_meV_per_atom": 15, "band_gap_eV": 0.44, "gap_is_direct": false, "least_direct_gap_eV": 0.55, "density_g_per_cm3": 5.13, "volume_Å3_per_atom": 15.24, "magnetic_order": "ferromagnetic", "kind_of_order_is_decided_in_this_method": false, "net_moment_μB_per_formula_unit": 3.0, "dimensions_of_bonding": 3, "is_polar": false, "nearest_neighbours_Å": {"Cr–F": 1.9, "In–F": 2.37}, "neighbours": {"In1": "4 F at 2.37 to 2.62 Å [InF₄, all to one side, with angles of 73 to 157°; 1 more F at 2.98 Å]", "In2": "4 F at 2.43 to 2.67 Å [InF₄, all to one side, with angles of 63 to 135°; 2 more F at 3.03 to 3.10 Å]", "Cr1 and Cr2": "6 F at 1.90 to 1.95 Å [CrF₆ octahedron, angles 87 to 93°]", "F1": "1 Cr at 1.91 Å and 2 In at 2.37 and 2.66 Å", "F2": "2 Cr at 1.95 Å (137° apart)", "F3, F4 and F5": "1 Cr at 1.90 to 1.92 Å and 2 In at 2.39 to 2.67 Å"}, "shortest_distances_of_other_pairs_Å": {"In–In": 3.16, "In–Cr": 3.52, "Cr–Cr": 3.63}, "lowest_mixture_of_other_formulas": [{"formula": "InCrF6", "space_group": "R-3", "share_of_atoms": 0.667, "formation_energy_eV_per_atom": -2.931, "structure_is_from": "Alexandria"}, {"formula": "CrF3", "space_group": "R-3c", "share_of_atoms": 0.167, "formation_energy_eV_per_atom": -3.045, "structure_is_from": "the Materials Project"}, {"formula": "In", "share_of_atoms": 0.167}], "energy_above_that_mixture_meV_per_atom": 15}, "notes_on_the_results": {"notes": ["Through its 4 F, In1 shares an edge with 1 In, and corners with 2 In (In–F–In 102 to 123°) and 4 Cr. Through its 4 F, In2 shares edges with 1 In and 1 Cr, and corners with 2 In (In–F–In 102 to 123°) and 2 Cr. Through its 6 F, Cr1 shares edges with 2 In, and corners with 4 In and 2 Cr (Cr–F–Cr 137°). Through its 6 F, Cr2 shares corners with 8 In and 2 Cr (Cr–F–Cr 137°).", "The relaxed crystal is itself among the listed phases, one built by analogy with a form of In₂VF₅.", "The magnetic order is undecided, since the lowest states are too close to rank with confidence.", "The gap depends on the order: in r²SCAN+U+rVV10 and on the same k-points, another state, with opposed spins and no net moment, has a gap that is 0.12 eV wider.", "Occupations of the d shells' natural orbitals, out of 1 for each spin, with U = 1 eV on Cr: Cr1, majority 0.98 × 3, 0.26, 0.23 and minority 0.21, 0.18, 0.09, 0.08 × 2; Cr2, majority 0.98 × 2, 0.97, 0.26, 0.23 and minority 0.21, 0.18, 0.09, 0.08 × 2.", "The electrons with a U may settle in several states, and this is the lowest that a search found in this cell.", "The band gap is indirect, from the zone-boundary point k = (0, 0, 0.5) to Γ. Both edges of the gap belong to the majority spin. The least direct gap within one spin lies at a point near k = (0, 0, 0.36). Here k is in the reciprocal axes of the conventional cell."]}, "run_times": {"relaxation_and_ground_state": ["The learned potential PET-OMat, first guess at the structure, which DFT may not use (16 atoms): 12 s on 4 vCPUs (AMD EPYC).", "r²SCAN+U+rVV10 single point, 26 runs: from 6 s (16 atoms, 36 k-points, spin-polarised, light settings) to 2.0 min (32 atoms, 144 k-points, spin-polarised) on 16 vCPUs (AMD EPYC), summing to 11 min.", "r²SCAN+U+rVV10 relaxation (16 atoms, 80 k-points, spin-polarised, 9 steps): 39 s on 16 vCPUs (AMD EPYC).", "r²SCAN+U+rVV10 search for the lowest filling of the orbitals (16 atoms, 12 k-points, spin-polarised, light settings): 32 s on 4 vCPUs (AMD EPYC).", "r²SCAN+U+rVV10 single point with band energies, 2 runs (16 atoms, 288 k-points, spin-polarised): 39 s (bands at 30 k-points) and 49 s (bands at 294 k-points) on 16 vCPUs (AMD EPYC).", "Together these used 3.5 vCPU-hours."]}}